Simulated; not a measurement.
{"formula": "Y3Ni2B2N3", "space_group": "I4/mmm", "property": "orbital make-up of the electronic states", "method": {"name": "r²SCAN, with Löwdin's projections of the states", "program": "our DFT code", "known_error": "In our tests on 61 crystals, our DFT code and VASP agreed within 0.05 eV on a centre and 1 point on a share nine times in ten, but another choice of orbitals often changes a share by 10 to 60% of itself, and typically moves a centre by 0.1 eV, or by 0.3 for an early metal's d and 0.7 for a metal's p."}, "notes": ["Our DFT code projects the states on free atoms' orbitals, made orthogonal by Löwdin's method, and our own script averages over energy, so counts and shares are approximate.", "A shell's centre is the mean energy of the middle 80% of its filled states, over all its element's atoms, and its marks are the means around their 10% and 90% points. Its count includes its share of the bonds, so a formally empty shell has one too.", "What a shell has below the lowest energy that is counted, as in the 2s bands of N, O and F, is left out, so its count can be short.", "Energies are from the Fermi level, and states are counted down to −12 eV. A shell may have gaps between its marks, so its centre is a mean and needn't be a level. Weight in a distant band can pull a mark far out, and the centre too.", "Densities of states are of both spins, and are converged to about 5%, except beside narrow peaks and in dips. Those at the Fermi level are averaged over about 0.1 eV, so beside a steep edge they take in its tail.", "The rest of the states lies in shells that aren't named, such as most elements' outer s, or in no orbital, as between the atoms. Most metals' empty p shells aren't projected on, so their neighbours' counts and shares take in part of that weight.", "The d shell of Y is wide enough to take in part of the neighbours' states, so its weight in the filled states and at the Fermi level can be too high."], "structure": {"cell": {"a": 3.461, "c": 20.078}, "sites": [["Y", "2a", 0, 0, 0], ["Y", "4e", 0, 0, 0.3764], ["Ni", "4d", 0, 0.5, 0.25], ["B", "4e", 0, 0, 0.1895], ["N", "2b", 0, 0, 0.5], ["N", "4e", 0, 0, 0.1167]], "relaxed_in": "r²SCAN", "starting_structure": "a calculated one from the Alexandria database"}, "values": {"filled_shells": {"Y 4d": {"electrons_per_atom": 1.6, "centre_eV": -3.63, "lower_mark_eV": -6.9, "upper_mark_eV": -0.9}, "Ni 3d": {"electrons_per_atom": 8.7, "centre_eV": -2.54, "lower_mark_eV": -4.5, "upper_mark_eV": -1.3}, "B 2p": {"electrons_per_atom": 2.3, "centre_eV": -4.63, "lower_mark_eV": -7.0, "upper_mark_eV": -1.2}, "N 2p": {"electrons_per_atom": 4.1, "centre_eV": -4.1, "lower_mark_eV": -6.7, "upper_mark_eV": -2.1}}, "states_at_the_fermi_level_per_eV_per_atom": 0.26, "mean_states_per_eV_per_atom_in_ranges_from_the_fermi_level": {"−1.5 to 0 eV": 0.27, "−0.3 to 0 eV": 0.32, "0 to 0.3 eV": 0.26, "0 to 1.5 eV": 0.28}, "shares_at_the_fermi_level_percent": {"Ni 3d": 31, "Y 4d": 31, "B 2p": 19, "N 2p": 9, "the rest": 11}, "states_at_the_fermi_level_per_eV_per_atom_of_its_element": {"Y 4d": 0.27, "Ni 3d": 0.41, "B 2p": 0.24, "N 2p": 0.075}}, "ground_state": {"method": "r²SCAN", "program": "our DFT code", "energy_above_hull_meV_per_atom": 0, "magnetic_order": "none"}, "notes_on_the_results": {"notes": ["Within 1.5 eV of the Fermi level the density of states, per eV and atom and averaged over about 0.1 eV, is highest (0.60) at the lower end of that range. Within 1.5 eV of the Fermi level it is lowest (0.13) at −0.65 eV."]}, "run_times": {"this_property": ["Our DFT code, r²SCAN single point with density of states (10 atoms, 10×10×10 k-mesh, 19×19×19 k-mesh for the density of states): 25 s on 16 vCPUs (AMD EPYC)."]}}